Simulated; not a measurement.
{"formula": "TbHoSi2O7", "space_group": "C2", "property": "relaxed structure and formation energy", "method": {"name": "r²SCAN", "program": "our DFT code", "known_error": "On compounds of trivalent lanthanides with 4f in the core in our tests, it missed measured volumes by 1.5% and five formation enthalpies by 0.1 eV per atom on average. Its competing phases and elements may have used any of our builds. Put on one zero, their energies agreed within 0.13 meV per atom in nine of ten, but about one magnetic run in fifty ended in another state."}, "notes": ["A learned potential took the relaxation's first steps, and DFT finished it. No distortion of lower symmetry was looked for, except any that an order of spins or orbitals brings, so the crystal may be unstable against one.", "The hull is built from a list of measured and predicted phases of these elements, in the same method. Most of those were relaxed by a learned potential and then loosely by DFT, which in a few left the potential's cell as it was.", "A label such as O1 counts that element's sites, in the structure's order.", "Our list of phases has no other structure of this formula, so none was compared.", "Tb and Ho are calculated as trivalent, with their 4f electrons held in the core, so those moments and levels are left out. Their PAW files are pslibrary's, regenerated with an added f projector that was set by agreement with VASP.", "Holding 4f in the core leaves false steps in formation energy from one lanthanide to the next. In our tests against measurement, and relative to La₂O₃, the sesquioxides in plain r²SCAN are bound too weakly by 0.4 eV for each Pr, 0.25 for Nd and 0.1 for Sm, and too strongly by up to 0.1 for Tb to Er and 0.2 for Tm. Gd's and Lu's, with 4f in the valence, are 0.15 and 0.2 too weak on that scale. The steps are smaller in alloys. The energy above the hull mostly cancels these steps. A frozen 4f shell overstates the lanthanides' contraction. In our r²SCAN tests against measured cells, insulators' volumes were typically 2% too large with Pr or Nd and 1 to 2% too small with Dy to Tm, against 0.5% too large with Y, La or Lu. Tb's filled 4f level can really lie above the anions' bands, and narrow the gap greatly. Tb₂O₃'s measured optical gap is 3.8 eV (quoted by Gillen et al., arXiv:1208.0503), while in our test HSE06 gave 5.1 with Tb's 4f shell frozen.", "The gap in r²SCAN is usually too narrow, unless a real 4f level lies inside it."], "values": {"formation_energy_eV_per_atom": -3.521, "energy_above_hull_meV_per_atom": 2, "band_gap_eV": 5.38, "gap_is_direct": true, "least_direct_gap_eV": 5.38, "density_g_per_cm3": 5.71, "volume_Å3_per_atom": 13.0, "magnetic_order_without_4f_moments": "none", "dimensions_of_bonding": 3, "is_polar": true, "nearest_neighbours_Å": {"Si–O": 1.62, "Ho–O": 2.24, "Tb–O": 2.26}, "neighbours": {"Tb": "6 O (4 at 2.26 and 2 at 2.34 Å)", "Ho": "6 O (4 at 2.24 and 2 at 2.28 Å)", "Si": "4 O (1 at 1.62, 2 at 1.63 and 1 at 1.64 Å) [SiO₄ tetrahedron]", "O1": "2 Si at 1.64 Å (175° apart)", "O2, O3 and O4": "1 Si at 1.62 to 1.63 Å, 1 Ho at 2.24 to 2.28 Å and 1 Tb at 2.26 to 2.34 Å"}, "shortest_distances_of_other_pairs_Å": {"Si–Si": 3.27, "Ho–Si": 3.48, "Tb–Ho": 3.48, "Tb–Si": 3.5}, "lowest_mixture_of_other_formulas": [{"formula": "Ho2Si2O7", "space_group": "C2/m", "share_of_atoms": 0.5, "formation_energy_eV_per_atom": -3.536, "structure_is_by_analogy": true}, {"formula": "Tb2Si2O7", "space_group": "P-1", "share_of_atoms": 0.5, "formation_energy_eV_per_atom": -3.51, "structure_is_from": "the Materials Project"}], "energy_above_that_mixture_meV_per_atom": 2}, "structure": {"cell": {"a": 6.879, "b": 8.975, "c": 4.732, "beta": 101.71}, "sites": [["Tb", "2a", 0, 0, 0], ["Ho", "2a", 0, 0.3877, 0], ["Si", "4c", 0.2183, 0.6961, 0.4133], ["O", "2b", 0, 0.7039, 0.5], ["O", "4c", 0.12, 0.1952, 0.2852], ["O", "4c", 0.2322, 0.5459, 0.2242], ["O", "4c", 0.2406, 0.8439, 0.2215]], "relaxed_in": "r²SCAN", "before_relaxation": {"source": "a calculated one from the Alexandria database", "space_group": "C2", "cell": {"a": 6.919, "b": 9.072, "c": 4.782, "beta": 101.83}, "sites": [["Tb", "2a", 0, 0, 0], ["Ho", "2a", 0, 0.3859, 0], ["Si", "4c", 0.2178, 0.6948, 0.4112], ["O", "2b", 0, 0.7018, 0.5], ["O", "4c", 0.1194, 0.194, 0.2867], ["O", "4c", 0.2315, 0.5446, 0.2223], ["O", "4c", 0.2389, 0.8428, 0.2196]]}}, "notes_on_the_results": {"notes": ["Through its 6 O, Tb shares edges with 3 Ho, and corners with 6 Si. Through its 6 O, Ho shares edges with 3 Tb, and corners with 6 Si. Through its 4 O, Si shares corners with 3 Tb, 3 Ho and 1 Si (Si–O–Si 175°).", "The formation energy is relative to hcp Tb (taken without spin, though weak 5d moments would lower that metal by about 20 meV per atom in r²SCAN with 4f frozen), hcp Ho (taken without spin, though weak 5d moments would lower that metal by about 20 meV per atom in r²SCAN with 4f frozen), diamond Si and O₂ molecules.", "No moments survive from a start with parallel spins.", "The band gap is direct, at Γ."]}, "run_times": {"relaxation_and_ground_state": ["The learned potential PET-OMat, first guess at the structure, which DFT may not use (11 atoms): 7 s on 4 vCPUs (AMD EPYC).", "Our DFT code, r²SCAN single point, 2 runs (11 atoms): 9 s (75 k-points, spin-polarised) and 26 s (288 k-points) on 4 vCPUs.", "Our DFT code, r²SCAN relaxation (11 atoms, 75 k-points, 5 steps): 16 s on 4 vCPUs (Intel Xeon).", "Our DFT code, r²SCAN single point with band energies (11 atoms, 75 k-points, bands at 129 k-points): 10 s on 16 vCPUs (Intel Xeon).", "Our DFT code, r²SCAN single point with band energies (11 atoms, 75 k-points, bands at 5 k-points): 11 s on 4 vCPUs (Intel Xeon).", "Together these used 7.3 vCPU-minutes."]}}